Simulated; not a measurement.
{"formula": "BeCN2", "space_group": "I-4m2", "property": "band gap under pressure", "method": {"name": "r²SCAN, from cells of slightly less and more volume with the shape and atoms relaxed, at 0 K", "program": "dft", "known_error": "In our tests of r²SCAN on nine mostly stiff crystals without moments, the gap's dE/d ln V was on average 1.0 eV from the measured one and its dE/dP 7 meV per GPa, though a soft crystal's error per GPa can be many times that."}, "notes": ["The remaining notes are on the crystal's structure and ground state.", "The gap in r²SCAN is typically 20 to 30% too narrow, by our tests."], "caution": "The crystal's structure or ground state is in some doubt; see the notes after the results.", "values": {"gap_slope_with_pressure_meV_per_GPa": -22.5, "gap_slope_with_log_volume_eV": 2.51, "least_direct_gap_slope_with_log_volume_eV": 3.61, "hydrostatic_bulk_modulus_GPa": 111}, "structure": {"cell": {"a": 2.97, "c": 8.571}, "sites": [["Be", "2a", 0, 0, 0], ["C", "2c", 0, 0.5, 0.25], ["N", "4f", 0, 0.5, 0.1076]], "relaxed_in": "r²SCAN", "starting_structure": "a calculated one from the Alexandria database"}, "ground_state": {"method": "r²SCAN", "program": "dft", "energy_above_hull_meV_per_atom": 57, "band_gap_eV": 4.13, "magnetic_order": "none"}, "notes_on_the_results": {"notes": ["With 2% less and more volume (steps of 0.02 in ln V), and the shape and atoms relaxed, the pressure changes by +2.32 and −2.14 GPa, which is a bulk modulus of 111 GPa. Each 1% of volume changes a by 0.47% and c by 0.07%.", "The r²SCAN gap changes by −51 meV when squeezed and by +49 meV when stretched, so dE/d ln V is 2.51 eV and dE/dP is −22.5 meV per GPa.", "The least direct gap changes by −74 meV when squeezed and by +70 meV when stretched, so its dE/d ln V is 3.61 eV and its dE/dP is −32.4 meV per GPa.", "The remaining notes are on the crystal's structure and ground state.", "The crystal lies 57 meV per atom above another structure of this formula, one from our own calculations in space group Cmc2_1."]}, "run_times": {"this_property": ["r²SCAN relaxation in a fixed cell, 5 runs (4 atoms, 972 k-points): from 5 s (1 step) to 9 s (4 steps) on 4 vCPUs (AMD EPYC), summing to 35 s.", "r²SCAN single point with band energies, 3 runs (4 atoms, 243 k-points, bands at 62 k-points): 4 to 5 s each on 4 vCPUs (AMD EPYC), summing to 13 s.", "Together these used 3.2 vCPU-minutes."]}}